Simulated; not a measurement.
{"formula": "MgNbRuIn", "space_group": "F-43m", "property": "refractive index and optical absorption", "method": {"name": "r²SCAN by independent particles, moved to HSE06's gap, without excitons, local fields, phonons or spin–orbit coupling", "program": "dft", "known_error": "In our tests on 54 crystals with direct gaps over 1.2 eV, it missed the refractive index measured below the gap by 3% on average, while Abbe numbers were about a quarter too high, and absorption near the edge was often only half the measured."}, "notes": ["The onsets share the error of HSE06's gap. In our tests on 13 compounds of Ru, Rh or Os without moments, to which it gave under 2.3 eV, HSE06's gap was always wider than the measured one, by 0.35 eV on average.", "The remaining notes are on the crystal's structure and ground state.", "In an intermetallic compound, boride, carbide or silicide of a transition metal, the gap in r²SCAN can be too wide as well as too narrow."], "caution": "Some of these results are doubtful; see the notes after them.", "structure": {"cell": {"a": 6.46}, "sites": [["Mg", "4a", 0, 0, 0], ["Nb", "4c", 0.25, 0.25, 0.25], ["Ru", "4b", 0.5, 0.5, 0.5], ["In", "4d", 0.75, 0.75, 0.75]], "relaxed_in": "r²SCAN", "starting_structure": "a calculated one from the Open Quantum Materials Database"}, "values": {"refractive_index_at_long_wavelengths": 5.01, "electronic_permittivity": 25.1, "refractive_index_at_589_nm": 5.52, "abbe_number": null, "onset_of_direct_absorption_at_1_per_μm_eV": 1.54, "onset_above_band_gap_eV": 0.5, "onset_of_direct_absorption_at_10_per_μm_eV": 1.59, "direct_absorption_at_589_nm_per_μm": 96, "efficiency_of_an_ideal_solar_cell_0.5_μm_thick_by_direct_absorption_percent": 19.0}, "ground_state": {"method": "r²SCAN", "program": "dft", "energy_above_hull_meV_per_atom": 70, "magnetic_order": "none"}, "notes_on_the_results": {"notes": ["Every transition is moved up by 0.28 eV, which makes the least direct gap 1.49 eV, as in HSE06. The band gap in HSE06 is 1.04 eV, and without phonons nothing is absorbed between the two.", "The transition across r²SCAN's least direct gap, at L, is forbidden or nearly so: its Kane energy 2|p|²/m is under 0.01 eV. The first transition at that point whose mean Kane energy is 1 eV or more lies 0.22 eV higher.", "Up to 8 eV, the mean ε₂, smoothed by 0.1 eV, has a peak of 51 at 1.9 eV.", "Light of 589 nm lies above the direct gap, so the index there is the real part of a complex one, which we haven't tested and which can change fast with the wavelength. The index doesn't rise from 656 nm to 486, where it is 6.51 and 3.69, so it has no Abbe number.", "Sunlight (AM1.5G) offers 46.1 mA/cm² above the band gap of 1.04 eV, of which a film 500 nm thick on a mirror, with no reflection at its front, absorbs 28.0 by direct transitions. With only the radiative loss of a perfect absorber with that gap, a film's efficiency would be 19.0%. With so indirect a gap a real film also absorbs with a phonon's help, as silicon does, and could be far more efficient."]}, "run_times": {"this_property": ["HSE06 single point with band energies (4 atoms, 6×6×6 k-mesh, bands at 2 k-points): 12 s on 16 vCPUs (AMD EPYC).", "r²SCAN single point with independent-particle optics (4 atoms, 8×8×8 k-mesh, 51 bands, k·p interpolation between the k-points): 21 s on 4 vCPUs (AMD EPYC).", "r²SCAN single point with independent-particle optics (4 atoms, 8×8×8 k-mesh, 1 k-point for the optics, 17 empty bands): 8 s on 4 vCPUs (AMD EPYC).", "Together these used 5.1 vCPU-minutes."]}}